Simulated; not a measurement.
{"fragment": "AlCl", "formula": "AlCl", "covered_by": "P*, 5 in the cell, or 5.5 a nm²", "face": "CoAl(110)", "about": "Part of a network of reactions for the thermal atomic layer deposition of CoAl on itself. The slab was cut from the crystal at rev-vdW-DF2's lattice (a = 2.839 Å), and is 6.2 Å thick, with its lowest 50% of atoms held and Al and Co outermost. It's the face that NiAl and RhAl have lowest in rev-vdW-DF2, and its surface energy is 5% above that of CoAl's own lowest, (210), at the middle of the film's range of chemical potentials. In rev-vdW-DF2's tests of this slab with Cl, CO and an adatom, a finer k-mesh than the energies' moved an energy of adsorption by up to 0.02 eV (0.8%), a wider cell (where the site was the same) by 0.006 eV (0.3%), and more held layers by 0.04 eV (1.9%), where the percentages are of those energies' mean size. The clean slab has no moment in rev-vdW-DF2, but r²SCAN+rVV10 has a magnetic state that is 41 meV an atom lower, which isn't used.", "method": "Plane-wave PAW DFT in our DFT code. rev-vdW-DF2 made the structures and vibrations, from starts that learned potentials proposed, and r²SCAN+rVV10, optB88-vdW and RPBE are single points on those structures. optB88-vdW is close kin to rev-vdW-DF2, so their agreement shows little. RPBE has no dispersion, so it binds large fragments too weakly, to the slab and to each other. A star marks what is adsorbed. Energies are electronic, with no zero-point energy unless they say so. PET-MAD ran with D3 dispersion. The slab is Al32Co32, with its lowest 32 atoms held, in a cell of 0.91 nm² by 22.5 Å, with a dipole correction. Its k-mesh is 2×2 shifted for structures and 3×3 shifted for energies, which are extrapolated from a Gaussian smearing of 0.2 eV. Each energy had a search for lower electronic states. rev-vdW-DF2's also tested for a magnet, and the other methods have spin only where it found one. In a bond or a structure the slab's atoms are marked (s) and the layer's (l), and z is from the slab's highest atom under the layer alone. Atoms count as bonded within 1.22 times the sum of their covalent radii plus 0.1 Å, and hollows of different stacking aren't told apart. Wavenumbers are with the slab held still, so by the reduced mass the stretch of a bond to one of its atoms is too low, by up to about half where that atom is much the lighter. The layer is held still too, so the stretch of a heavy atom's bond to one of its light atoms can be several times too low. The layer serves as the surface. Its atoms stay near their places in the lowest arrangement found in which all touch the slab, and none of the slab's moves by over about 1.8 Å. Each energy is taken against that layer alone. Whatever the equation names is added to the whole layer. Whether such a layer would form, or last at a process's temperature, isn't tested here.", "the_layer_alone_in_rev-vdW-DF2": {"copies_by_their_bonds": {"P to 2 Al and 2 Co": 5}}, "known_errors": ["Against 9 binding energies of H, O and small molecules on Ru, Rh and Ir, derived from measurements, the mean absolute error was 0.33 eV (29% of the mean size) in rev-vdW-DF2, 0.49 (43%) in r²SCAN+rVV10, 0.33 (29%) in optB88-vdW and 0.29 (25%) in RPBE. In rev-vdW-DF2, all of them were too strong. RPBE's error is mostly that of NH₃ and two alkanes, which it binds too weakly or not at all. In rev-vdW-DF2, 7 differences between them of over 0.2 eV (0.61 on average) were 25% off, and 100% had the right sign. So rev-vdW-DF2 missed our pass mark (0.2 eV and 25%, with differences under 50% off and 85% right in sign). Trends between faces are barely tested. No measured case had a halogen, a precursor or a large ligand, or was on Mo or a compound.", "In all 26 whole reactions that were checked against tabulated enthalpies (of metal halides, carbonyls and RuO₄), all four methods put the way from the gaseous precursor to the film too far uphill, by a mean 1.6 to 1.9 eV a molecule (47% to 57% of the mean size). Their spread doesn't show this error, and how it's shared among the steps is unknown.", "That check is of clean faces. Among spectators only two values were checked, water's binding among O on Ru and CO's barrier to burning among O on Rh (with 0.44 of a layer, against the measured 0.5), and the mean absolute error was 0.18 eV (20% of the mean size) in rev-vdW-DF2, 0.33 (37%) in r²SCAN+rVV10, 0.18 (21%) in optB88-vdW and 0.27 (30%) in RPBE. These are too few for a pass.", "A lower arrangement may exist. A fragment that is no step's reactant has seldom had such a start.", "Of 161 random states and tops on covered faces, a search twice as long from another seed found one lower by over 0.1 eV for 29 (18%), by 1.12 eV at most, and only a higher one for 25. It found one for 1 of the 2 that had none.", "In 14 random cases with no spin in the narrower cells, VASP's r²SCAN+rVV10 gave the saddles' heights over their two ends within 0.008 eV of this program's on average (1.0% of their mean size), and 0.04 eV at worst."], "search": "The learned potential PET-MAD relaxed 40 starts, and then 16 changes to the lowest. Another learned potential relaxed the lowest again, with more starts. DFT relaxed 5 of the proposed structures.", "reaction": "AlCl(g) → AlCl*", "its_energy_eV": {"covered": {"rev-vdW-DF2": -2.84, "r²SCAN+rVV10": -3.37, "optB88-vdW": -2.75, "RPBE": -2.41, "range": "0.96 eV, 34% of their mean size (0.62 eV without RPBE)", "signs": "agree"}, "clean": {"rev-vdW-DF2": -2.99, "r²SCAN+rVV10": -3.54, "optB88-vdW": -2.92, "RPBE": -2.64}}, "rise_from_the_clean_face_eV": {"rev-vdW-DF2": 0.16, "r²SCAN+rVV10": 0.16, "optB88-vdW": 0.17, "RPBE": 0.22, "range": "0.06 eV, 34% of their mean size (0.01 eV without RPBE)", "signs": "agree"}, "in_rev-vdW-DF2": {"bonded": "Al to 1 Al and 2 Co and 3 P", "bonded_on_the_clean_face": "Al to 2 Al and 2 Co", "bonds_to_the_slab_Å": {"Al1–Co(s)": [2.45, 2.45], "Al1–Al(s)": [2.57], "Al1–P(l)": [2.9, 2.93, 2.93]}, "own_bonds_Å": {"Al1–Cl2": 2.1}, "bader_charge_e": 0.91, "bader_charges_e": {"Al1": 1.7, "Cl2": -0.79}, "work_function_eV": {"the_layer_alone": 5.44, "with_it": 5.74}, "moment_of_the_cell_μB": {"the_layer_alone": 2.78, "with_it": 0.0}, "wavenumbers_cm-1": "52 75 127 132 189 554", "structure_Å": "Al1 0.00 0.00 1.84; Cl2 0.38 -0.27 3.89; Al(s) -1.22 0.86 -0.25; Co(s) 1.25 0.85 -0.09; Co(s) -0.38 -1.46 -0.09; P(l) -1.32 -2.60 1.59; P(l) 2.02 2.11 1.59; P(l) -2.36 1.67 1.66"}, "doubts": ["Some of these results are doubtful; see the notes after them."], "notes_on_the_results": {"doubts": ["AlCl* has a moment, but r²SCAN+rVV10 would make the whole slab a magnet. So that method ran without spin, and its energy includes rev-vdW-DF2's change with spin, of -0.01 eV.", "The layer alone has a moment, but r²SCAN+rVV10 would make the whole slab a magnet. So that method ran without spin, and its energy includes rev-vdW-DF2's change with spin, of -0.05 eV.", "The layer alone has a moment in RPBE that differs from rev-vdW-DF2's by over 2 μB, so that energy may include the slab's own magnetism."]}, "run_times": ["a search for a fragment's layers with the learned potential PET-MAD (84 atoms): 2,262 s on 16 vCPUs (AMD EPYC).", "anneals by molecular dynamics, and relaxations with a learned potential, and not DFT (69 atoms): 92 s on one shared H100.", "relaxations with a learned potential, and not DFT, 2 runs (69 to 71 atoms): 1 to 8 s each on one shared H100.", "rev-vdW-DF2 relaxation of a slab in our DFT code, 10 runs (69 to 71 atoms): 37 to 143 s each on 16 vCPUs (AMD EPYC, Intel Xeon).", "rev-vdW-DF2 single point on a slab in our DFT code, with a search for lower electronic states, 5 runs (69 to 71 atoms): 27 to 1,763 s each on 16 vCPUs (AMD EPYC, Intel Xeon).", "a search for a fragment's poses with the learned potential PET-MAD (71 atoms): 120 s on 16 vCPUs (AMD EPYC).", "r²SCAN+rVV10 single point on a slab in our DFT code, with a search for lower electronic states, 2 runs (69 to 71 atoms): 70 to 81 s each on 16 vCPUs (AMD EPYC).", "optB88-vdW single point on a slab in our DFT code, with a search for lower electronic states, 2 runs (69 to 71 atoms): 556 to 582 s each on 16 vCPUs (AMD EPYC).", "RPBE single point on a slab in our DFT code, with a search for lower electronic states, 2 runs (69 to 71 atoms): 457 to 496 s each on 16 vCPUs (AMD EPYC).", "rev-vdW-DF2 force constants of an adsorbate by finite differences in our DFT code (71 atoms): 338 s on 16 vCPUs (Intel Xeon)."]}